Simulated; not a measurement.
{"formula": "Mg4TiN4", "space_group": "P-1", "property": "point defect", "of": {"defect": "Ti vacancy"}, "method": {"name": "r²SCAN supercell at one k-point, searched from several starting structures in PBEsol, corrected for its size, and set against HSE06's band edges", "program": "VASP 6.6.1, with our DFT code for the band edges and the permittivity, and pydefect 0.10.1 for the correction"}, "notes": ["Charges from +4 to −4 were calculated, in a supercell of 72 atoms whose images lie 10.2 Å apart. There, at one mean-value k-point, away from Γ, VASP relaxed 79 defect structures with PBEsol, and then, with r²SCAN, the best at each charge that the defect held. A relaxation stops, often at its first step in the second functional, once it is predicted to gain under 4 meV more in the first or 8 meV in the second, and that gain is counted. One that runs out of steps may have up to 50 meV left. The size correction (after Kumagai and Oba) uses a static permittivity of 11.7 to 13.0 by axis.", "Aligned by the mean electrostatic potential, HSE06's valence-band top lies 0.58 eV below r²SCAN's, and its conduction-band bottom 0.01 eV below r²SCAN's, whose gap is 2.22 eV with the supercell's settings. Unless it is said below, a deep level stays put while those edges move, so its depth changes by that edge's shift.", "At a charge of −2 or above, the vacancy's holes can bond the anions around it in many ways. So further starting structures brought those anions together, or moved one towards the empty site. The most promising new structures, if any, were also relaxed in r²SCAN, and count where it finds them clearly lower. A still lower one isn't ruled out.", "N₂ is taken as no richer than at 1000 K and 1 bar, and all else is at 0 K.", "The remaining notes are on the crystal's structure and ground state.", "The gap in r²SCAN is typically 20 to 30% too narrow, by our tests."], "caution": "Some of these results are doubtful; see the notes after them.", "values": {"host_band_gap_eV": 2.78, "stable_charges": null, "transition_levels": [{"charges": "+4/+2", "above_valence_band_eV": 0.96, "below_conduction_band_eV": 1.82}, {"charges": "+2/+1", "above_valence_band_eV": 1.26, "below_conduction_band_eV": 1.52, "kind": "electron localised at the defect"}, {"charges": "+1/0", "above_valence_band_eV": null, "below_conduction_band_eV": null}], "formation_energy_with_fermi_level_at_valence_band_top_eV": {"+4": 0.92, "+3": 2.06, "+2": 2.84, "+1": 4.1, "0": null, "-1": 8.54}, "formation_energy_with_fermi_level_in_mid_gap_eV": 5.5, "growth_for_these_energies": {"favours_the_defect": "most", "chemical_potentials_from_elements_at_0_K_eV": {"Ti": -3.35}, "in_equilibrium_with": ["the phases into which the crystal would decompose, in its place", "N₂ gas at 1000 K and 1 bar", "solid Mg₃N₂ from the Materials Project", "solid MgTiN₂ from the Materials Project"]}, "opposite_growth": {"chemical_potentials_from_elements_at_0_K_eV": {"Ti": -1.65}, "in_equilibrium_with": ["the phases into which the crystal would decompose, in its place", "elemental Mg", "solid Mg₃N₂ from the Materials Project", "solid MgTiN₂ from the Materials Project"], "adds_to_formation_energy_eV": 1.7}, "unpaired_electrons": {"+4": 0, "+2": 0, "+1": 1}, "capture_of_a_carrier": {"charge_before": 1, "captures": "hole", "zero_phonon_line_eV": 1.26, "relaxation_energy_eV": 0.72, "mean_phonon_energy_meV": 92, "huang_rhys_factor": 7.8, "classical_barrier_to_nonradiative_capture_eV": 0.1, "emission_peak_if_radiative_eV": null, "emission_width_at_300_K_eV": null}}, "structure": {"cell": {"a": 5.424, "b": 5.443, "c": 8.218, "alpha": 70.68, "beta": 83.59, "gamma": 68.87}, "sites": [["Mg", "2i", 0.2267, 0.3235, 0.2957], ["Mg", "2i", 0.2366, 0.5549, 0.9259], ["Mg", "2i", 0.242, 0.9793, 0.0867], ["Mg", "2i", 0.2548, 0.7401, 0.5028], ["Ti", "2i", 0.2222, 0.1072, 0.7301], ["N", "2i", 0.0063, 0.9148, 0.696], ["N", "2i", 0.01, 0.309, 0.8792], ["N", "2i", 0.3404, 0.3196, 0.5267], ["N", "2i", 0.4929, 0.8088, 0.8915]], "relaxed_in": "r²SCAN", "starting_structure": "a calculated one from the Materials Project"}, "ground_state": {"method": "r²SCAN", "program": "our DFT code", "energy_above_hull_meV_per_atom": 34, "magnetic_order": "none"}, "notes_on_the_results": {"notes": ["The level (+4/+2) takes more than one electron at once (negative U), and there the charge +3 lies 0.17 eV higher. At the level (+2/+1) the electron is localised on a single N (one with 4 Mg neighbours). Its energy is taken from the orbital that it fills, in the distorted cell with that orbital empty, since r²SCAN would spread it out, and moves with the conduction-band bottom from r²SCAN to HSE06. The level (+1/0) isn't given: a further electron may well be held like the one before it, but this method can't show how deeply.", "At a charge of −3, with one unpaired electron and 77% of the atoms' spin on one N, its 4 nearest N (at first 1.89 to 1.96 Å away) move by 0.1 to 0.4 Å outwards. At a charge of −1, with one unpaired electron and 79% of the atoms' spin on two N, one N atom nearby moves 2.0 Å away from the site, and then has 1 N at 1.66 Å. At a charge of +2, one N atom nearby moves 2.2 Å, into the empty site, and then has 2 N at 1.36 Å. At a charge of +4, one N atom nearby moves 2.5 Å, into the empty site, and then has 3 N at 1.37 Å. At a charge of +1 the defect has the localised electron. 45% of its orbital is on one N, with 34% in all on two more N nearby. The first N's 4 bonds to Mg, of 2.54 to 2.78 Å, change by between −0.40 and +0.19 Å. The N moves 0.32 Å relative to those neighbours.", "These energies put the crystal 34 meV per atom above its competing phases of other formulas, so it is taken as level with them, which narrows the chemical potentials' range or fixes them.", "At a charge of +1 the defect can capture a hole from the valence-band top, which frees 1.26 eV. The atoms then move, by 1.7 amu^½ Å in mass-weighted distance, and give 0.72 eV to phonons, so the emission peaks at 0.54 eV. Of that relaxation, 0.22 eV is the correction for the cell's size, mostly for the ions' polarisation beyond it. The motion and its forces are only those within the cell. By the forces that set off that motion, the phonons' mean energy is 92 meV, and so the Huang–Rhys factor is 7.8. That makes the band 0.60 eV wide at half its height in the cold, and 0.62 eV at 300 K. The two states' parabolas cross 0.10 eV up, which is the classical barrier to capture without light. Any error in HSE06's gap passes into these energies. Stiff modes rule the phonons' mean energy, so the Huang–Rhys factor is a lower bound. By these energies so much of what the capture frees goes to phonons that it would hardly give light, so its peak and width are only for information. The hole is taken from its band's edge, though by this method it first traps itself in this crystal, by 0.30 eV, which would lower the zero-phonon line by as much. In our tests in GaN, this method's emission peaks were 0.15 to 0.9 eV too low.", "These further numbers aren't settled. By r²SCAN's own states, at +4, +3, +2, +1, 0, −1, −2, −3 and −4, without the trapped one, (+1/−1) lies 0.85 eV below the conduction-band bottom, and the metastable (+1/0) lies 0.55 eV below the conduction-band bottom.", "With the Fermi level at the conduction-band bottom, Mg on Ti's site and a distant vacancy of Mg together cost 3.6 eV less, so there this vacancy may turn into such a pair. Whether a charge more negative than 0 is stable isn't known, since that turns on an energy that this method can't give.", "These numbers aren't settled, and are only for information. The charges that came out stable are +4, +2, +1, −1 and −3. With the Fermi level at the valence-band top, the formation energy came out at 6.84 eV or less at a charge of 0, 11.09 eV at −2, 13.50 eV at −3 and 16.71 eV at −4. A bound isn't a run's energy, but that of the next charge with a weakly bound carrier added. Counted from the valence-band top, the runs put the level (+1/−1) at 2.22 eV and the level (−1/−3) at 2.48 eV.", "The size correction reaches 1.9 eV, so the energy at a charge of +4 is less sure. At a charge of +4 it has in effect become N on Ti's site beside a vacancy of N. No barrier to that change was calculated, so a plain vacancy may persist, with other levels. Only the nearest neighbours are listed, so longer bonds may be left out. HSE06 often makes so wide a gap too narrow, by a few tenths of an eV or, in the widest, by over 2 eV, so levels may lie further from one edge or both than is given, and one just inside the true gap may be missed. The edges' error also passes into the formation energies of charged states, and of those with a shallow or localised carrier."], "on_the_method": {"known_error": "This sort of defect wasn't checked systematically, but donors' levels deeper than 0.1 eV were 0.4 eV from measured ones on average, and anion vacancies' 0.6 eV; formation energies were 0.5 eV off for Schottky and Frenkel pairs, nearly all in halides, and a like calculation of neutral oxygen vacancies was 0.8 eV off."}}, "run_times": {"this_property": ["Our DFT code, r²SCAN single point (18 atoms, 60 k-points): 14 s on 4 vCPUs (Intel Xeon 6975P-C).", "Our DFT code, HSE06 single point with band energies (18 atoms, 60 k-points, bands at 1 k-point): 93 s on 16 vCPUs (Intel Xeon).", "Our DFT code, r²SCAN single point with band energies (18 atoms, 120 k-points, bands at 4 k-points): 26 s on 4 vCPUs (Intel Xeon Platinum 8488C).", "Our DFT code, r²SCAN DFPT Γ-point phonons, permittivity and Born charges with their ground state (18 atoms, 75 k-points, further k-points of its own for the field's response): 61 s on 16 vCPUs (AMD EPYC).", "pydefect, finite-size charge corrections, 85 runs: 1 to 4 s each on 4 vCPUs, summing to 3.1 min.", "Its runs, timed or not, include those on the perfect crystal, and any on an element, but not those behind its hull of competing phases."]}}